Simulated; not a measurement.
{"formula": "Y3Al5O12", "space_group": "Ia-3d", "property": "a dopant's or impurity's charge states, levels and formation energy", "of": {"defect": "Gd on Al's site", "site": ["Al", "16a", 0, 0, 0]}, "series": ["Guests on Al's site in Y3Al5O12 (Ia-3d)", "Gd on Al's site in different crystals"], "results": {"r²SCAN": {"method": {"name": "r²SCAN supercell at one k-point, searched from several starting structures in PBEsol, corrected for its size, and set against HSE06's band edges, with the energies of the states that are stable or nearly so from a larger supercell of 160 atoms, with the 4f electrons of Gd held in the core, as many as Gd³⁺ has", "program": "VASP 6.6.1 for the supercells and the alignment of the band edges, and our DFT code for the host's permittivities, gap in HSE06 and competing phases, with our own scripts for the search, the relaxations and the size correction", "known_error": "As it's run here, against 16 measured levels of s and p elements on a site (12 in Si or Ge), this method was 0.09 eV off on average, or 7% of the gap (34% at worst), where guessing mid-gap is 31% off. That passed our mark. It gave no value for 2 more. The tests of the method as it's run here weren't blind: the calculation, and our rules for which values count, were refined after results on those cases had been seen, though nothing was fitted to them. Any level at which the 4f shell of Gd gains or loses an electron is missing, and so is any charge that needs one. Formation energies were checked only for 8 interstitial 3d metals in Si, and were 0.43 eV (16%) from measured ones on average, and mostly too low.", "formation_energies": "They are VASP's, all raised by 0.28 eV, which is our DFT code's difference from it on single points at a charge of 0, each with its own elements. That is because VASP's PAW files here are lighter."}, "values": {"host_band_gap_in_HSE06_eV": 6.25, "stable_charges": [0], "transition_levels": [], "formation_energy_with_fermi_level_at_valence_band_top_eV": {"0": 1.63}, "formation_energy_with_fermi_level_in_mid_gap_eV": 1.63, "growth_for_these_energies": {"favours_the_defect": "most", "chemical_potentials_from_elements_at_0_K_eV": {"Gd": -7.87, "Al": -6.85}, "in_equilibrium_with": ["solid GdAlO₃ from the Materials Project", "solid YAlO₃ from the Materials Project"]}}, "bader_charges": {"method": "Bader's partition of r²SCAN's density in our DFT code, on VASP's structures and spins, in units of e. They are usually much smaller than formal charges.", "by_the_cell's_charge": {"0": {"guest": 2.16, "atom_that_it_replaces": 2.61, "nearest_neighbours": [{"element": "O", "count": 6, "mean_charge": -1.56, "in_the_perfect_crystal": -1.64}]}}}, "second_code": {"method": "Our DFT code repeated the stable states in r²SCAN as single points on VASP's structures and spins, with its own PAW files and its own energies of the elements. It then searched each for a lower electronic state, with the spin free and the atoms held. The structures, the band edges, any change in a larger supercell and any hydrogen-like estimate are taken from the first calculation, so those aren't checked. For a localised carrier only the closed shell at its structure was repeated, since its energy is taken from that.", "formation_energy_from_the_elements_in_mid_gap": {"VASP_eV": 0.32, "dft_eV": 0.61, "difference_as_percent": 88.0}, "search_by_charge": {"0": "It found no state more than 0.05 eV lower."}}}, "HSE06": {"method": {"name": "HSE06 supercell at one k-point, with the atoms relaxed from where r²SCAN left them after a search in PBEsol, and corrected for its size, with r²SCAN's changes of energy in a larger supercell of 160 atoms, with the 4f electrons of Gd held in the core, as many as Gd³⁺ has", "program": "Our DFT code, after the semilocal runs in VASP 6.6.1, with our own scripts for the search, the relaxations and the size correction", "known_error": "As it's run here, against 18 measured levels of s and p elements on a site (13 in Si or Ge), this method was 0.08 eV off on average, or 9% of the gap (36% at worst), and mostly too high, where guessing mid-gap is 32% off. That passed our mark. The tests of the method as it's run here weren't blind: the calculation, and our rules for which values count, were refined after results on those cases had been seen, though nothing was fitted to them. Any level at which the 4f shell of Gd gains or loses an electron is missing, and so is any charge that needs one."}, "values": {"host_band_gap_eV": 6.28, "stable_charges": null, "transition_levels": [{"charges": "+2/0", "above_valence_band_eV": null, "below_conduction_band_eV": null}]}}, "DD-RSH-CAM": {"method": {"name": "DD-RSH-CAM supercell at one k-point, with the atoms relaxed from where r²SCAN left them after a search in PBEsol, and corrected for its size, with r²SCAN's changes of energy in a larger supercell of 160 atoms, with the 4f electrons of Gd held in the core, as many as Gd³⁺ has", "program": "Our DFT code, after the semilocal runs in VASP 6.6.1, with our own scripts for the search, the relaxations and the size correction", "known_error": "As it's run here, against 16 measured levels of s and p elements on a site (13 in Si or Ge), this method was 0.10 eV off on average, or 10% of the gap (42% at worst), and mostly too high, where guessing mid-gap is 31% off. That passed our mark. It gave no value for 2 more. The tests of the method as it's run here weren't blind: the calculation, and our rules for which values count, were refined after results on those cases had been seen, though nothing was fitted to them. Any level at which the 4f shell of Gd gains or loses an electron is missing, and so is any charge that needs one."}, "values": {"host_band_gap_eV": 8.08, "stable_charges": null, "transition_levels": [{"charges": "+2/0", "above_valence_band_eV": null, "below_conduction_band_eV": null}]}}}, "formation_energy_from_the_elements_in_mid_gap": {"about": "The guest comes from its element at 0 K, and any atom that it replaces returns to its own, so no compound limits their chemical potentials. The Fermi level is in the middle of HSE06's gap, and each method has its own lowest charge there. The elements have r²SCAN's structures and magnetic orders in each method, but for weak moments and moves worth under 0.05 eV, and any change that r²SCAN found in a larger supercell is added in each. Unless it's noted otherwise, the r²SCAN and rev-vdW-DF2 values are VASP's, shifted by our DFT code's difference from it on single points in r²SCAN. The HSE06 value comes from the same code and supercells as its levels, with no dispersion forces. The rev-vdW-DF2 value comes from single points in VASP on r²SCAN's structures and spins, at each charge within 0.5 eV of the lowest in r²SCAN. HSE06's and rev-vdW-DF2's formation energies haven't been checked against measurements. The shift of VASP's values is 0.28 eV upwards. The 4f electrons of Gd are held in the core, in the metal too, which may move all these values alike by some tenths of an eV.", "r²SCAN": {"program": "VASP, shifted towards our DFT code", "charge": 0, "energy_eV": 0.61}, "HSE06": {"program": "our DFT code", "charge": 0, "energy_eV": 0.56, "by_charge_with_fermi_level_at_valence_band_top_eV": {"0": 0.56}}, "rev-vdW-DF2": {"program": "VASP, shifted towards our DFT code", "charge": 0, "energy_eV": 0.77}, "agreement": {"on_the_sign": "they agree", "spread_eV": 0.21, "spread_as_percent_of_the_mean_size": 32}}, "explaining_quantities": {"about": "These are for the first supercell, and the charges that came out stable, except those whose energy is only an estimate. Each functional relaxes from the last one's structure, and stops once it's predicted to gain under 8 meV more (16 in r²SCAN, after its first step), so distances may be a few hundredths of an Å off its own minimum, or still the last one's. One k-point can split bonds that should be equal, by as much as 6% for a soft centre in a narrow gap, and so a splitting of that size doesn't show a real distortion. A guest's move off its site may be false too. Orbitals are Kohn–Sham ones at the supercell's one k-point, which misses the band edges, and count from that functional's own valence-band top with no correction for the cell's charge, so they aren't transition levels. The nearest atoms needn't all be bonded.", "host_band_edges_on_r²SCAN's_structure_with_the_mean_potentials_aligned": {"r²SCAN": {"valence_band_top_eV": 0.0, "conduction_band_bottom_eV": 5.12}, "HSE06": {"valence_band_top_eV": -0.83, "conduction_band_bottom_eV": 5.42}}, "host_static_permittivity_in_r²SCAN_principal_values": [11.2, 11.2, 11.2], "r²SCAN": {"moments_and_shares": "within VASP's atomic spheres", "nearest_atoms_of_the_replaced_atom_Å": {"O": [1.92, 1.92, 1.92, 1.92, 1.92, 1.92]}, "by_charge": {"+1": {"is_settled": false, "nearest_atoms_Å": {"O": [2.2, 2.2, 2.2, 2.2, 2.21, 2.28]}, "guest_off_its_site_Å": 0.08, "largest_move_of_a_host_atom_Å": 0.47, "percent_of_the_trapped_carrier_on_the_guest": 3}, "0": {"nearest_atoms_Å": {"O": [2.22, 2.22, 2.22, 2.22, 2.22, 2.22]}, "guest_off_its_site_Å": 0.0, "largest_move_of_a_host_atom_Å": 0.31, "the_cell's_moment_μB": 0, "highest_filled_orbital": {"eV": -0.03, "percent_on_the_guest": 3}, "lowest_empty_orbital": {"eV": 5.36, "percent_on_the_guest": 0}}}}, "HSE06": {"moments_and_shares": "Hirshfeld's and Voronoi's, in our DFT code", "nearest_atoms_of_the_replaced_atom_Å": {"O": [1.93, 1.93, 1.92, 1.93, 1.93, 1.93]}, "by_charge": {"+2": {"is_settled": false, "nearest_atoms_Å": {"O": [2.15, 2.21, 2.22, 2.22, 2.22, 2.43]}, "guest_off_its_site_Å": 0.12, "largest_move_of_a_host_atom_Å": 0.93, "the_cell's_moment_μB": 0, "highest_filled_orbital": {"eV": -0.09, "percent_on_the_guest": 1}, "lowest_empty_orbital": {"eV": 5.05, "percent_on_the_guest": 5}}, "0": {"is_settled": false, "nearest_atoms_Å": {"O": [2.21, 2.21, 2.21, 2.21, 2.21, 2.21]}, "guest_off_its_site_Å": 0.0, "largest_move_of_a_host_atom_Å": 0.3, "the_cell's_moment_μB": 0, "highest_filled_orbital": {"eV": -0.04, "percent_on_the_guest": 1}, "lowest_empty_orbital": {"eV": 6.53, "percent_on_the_guest": 0}}}}, "DD-RSH-CAM": {"moments_and_shares": "Hirshfeld's and Voronoi's, in our DFT code", "nearest_atoms_of_the_replaced_atom_Å": {"O": [1.92, 1.92, 1.92, 1.92, 1.92, 1.92]}, "by_charge": {"+2": {"is_settled": false, "nearest_atoms_Å": {"O": [2.15, 2.21, 2.21, 2.22, 2.22, 2.43]}, "largest_move_of_a_host_atom_Å": 0.94, "the_cell's_moment_μB": 0, "highest_filled_orbital": {"eV": -0.07, "percent_on_the_guest": 1}, "lowest_empty_orbital": {"eV": 7.22, "percent_on_the_guest": 8}}, "0": {"is_settled": false, "nearest_atoms_Å": {"O": [2.22, 2.22, 2.22, 2.22, 2.22, 2.22]}, "guest_off_its_site_Å": 0.0, "largest_move_of_a_host_atom_Å": 0.31, "the_cell's_moment_μB": 0, "highest_filled_orbital": {"eV": -0.04, "percent_on_the_guest": 1}, "lowest_empty_orbital": {"eV": 8.34, "percent_on_the_guest": 0}}}}}, "structure": {"host": {"relaxed_in": "r²SCAN", "relaxed_by": "our DFT code", "cell": {"a": 12.01}, "sites": [["Y", "24c", 0.125, 0, 0.25], ["Al", "16a", 0, 0, 0], ["Al", "24d", 0.375, 0, 0.25], ["O", "96h", 0.0307, 0.0504, 0.649]], "starting_structure": "a measured one from the Crystallography Open Database"}, "defect_in_r²SCAN": {"supercell_vectors_Å": [[6.005, 6.005, -6.005], [6.005, 6.005, 6.005], [6.005, -6.005, -6.005]], "the_16_nearest_atoms_from_the_guest_by_charge_Å": {"+1, not settled": [["O", 2.0, -0.33, 0.83], ["O", -0.43, 0.76, 2.02], ["O", -0.81, -2.01, 0.42], ["O", -2.04, 0.41, -0.72], ["O", 0.74, 2.06, -0.3], ["O", 0.22, -0.88, -2.09], ["Al", 1.44, -0.03, -3.1], ["Al", 3.08, -1.49, 0.08], ["Y", 3.06, 1.56, 0.11], ["Y", -3.12, -1.48, 0.03], ["Y", 1.47, 0.07, 3.13], ["Al", -0.02, 3.13, -1.47], ["Y", -0.1, -3.15, -1.42], ["Y", -1.63, 0.11, -3.05], ["Y", -0.07, 3.09, 1.57], ["Al", -0.08, -3.09, 1.58]], "0": [["O", 2.04, -0.37, 0.78], ["O", 0.78, 2.04, -0.37], ["O", 0.37, -0.78, -2.04], ["O", -0.37, 0.78, 2.04], ["O", -2.04, 0.37, -0.78], ["O", -0.78, -2.04, 0.37], ["Y", 3.09, 1.52, 0.05], ["Y", -1.52, -0.05, -3.09], ["Y", 0.05, 3.09, 1.52], ["Y", 1.52, 0.05, 3.09], ["Y", -3.09, -1.52, -0.05], ["Y", -0.05, -3.09, -1.52], ["Al", 3.11, -1.52, 0.02], ["Al", 1.52, -0.02, -3.11], ["Al", 0.02, 3.11, -1.52], ["Al", -1.52, 0.02, 3.12]]}}}, "notes": {"on all the methods": ["Charges from +2 to −2 were calculated, in a supercell of 80 atoms whose images lie 10.4 Å apart. There, at one mean-value k-point, away from Γ, VASP relaxed 65 defect structures with PBEsol, and then, with r²SCAN, the best at each charge that the defect held. A relaxation stops, often at its first step in the second functional, once it is predicted to gain under 4 meV more in the first or 8 meV in the second (16 after its first step), and that gain is counted. One that runs out of steps may have up to 50 meV left. The size correction (after Kumagai and Oba) uses a static permittivity of 11.2. Of the structures in PBEsol, 4 began from random distortions on the reported site, at a charge of 0. Where PBEsol left other forms near the best there, the lowest few were relaxed in r²SCAN too. Last, at +2, eleven in PBEsol began with two of the host's O atoms joined, which led to a lower state at a charge of +2. That stage, with its finds carried to nearby charges, lowered the first supercell's own state by 0.98 eV at +2. Each of two sites of Al had its own search through the charges. The numbers here are for the site Al1, on which the defect costs least in r²SCAN, to within 0.1 eV, in mid-gap.", "The 4f electrons of Gd are held in the core, so any band edge, level or trapping that they would bring is left out.", "The levels on the other site are only for information, and are from r²SCAN's energies in the first supercell, counted from HSE06's valence-band top. On Al2 it costs 1.13 eV more in mid-gap, and has (+1/0) at 1.22 eV.", "An electron that might trap itself beside it wasn't sought.", "Only the nearest neighbours are listed, so longer bonds may be left out.", "An element's sites are numbered in the order in which the structure lists them.", "Every value leaves out spin–orbit coupling, which in r²SCAN hardly changes the host's gap.", "The host was relaxed with its symmetry kept. On a coarser k-mesh that both codes took, VASP's gap with the supercell's PAW files differs from our DFT code's in HSE06 by +0.012 eV (+0.2%).", "DD-RSH-CAM's share of exact exchange comes from the electronic permittivity in r²SCAN, and wasn't made self-consistent. Fitted to the screening in the random-phase approximation on r²SCAN's bands, its inverse range is 1.45 Å⁻¹.", "The search can still miss a lower structure. In 91 settled defects of a random sample, twelve further random starting structures at each charge that they held lowered the least energy at some Fermi level by over 0.1 eV in 11, in r²SCAN's first supercell. The median of those falls was 0.4 eV (17% of the gap), and the largest 1.9 eV. Counting unstable charges too, 27 of 424 states fell by over 0.1 eV. This record's values include no such further random structures.", "To scale any error here, 0.1 eV is 1.6% of this crystal's gap in HSE06. The tests and other runs of ours that the methods' notes cite mostly used earlier builds of the programs."], "on r²SCAN": ["Aligned by the mean electrostatic potential, HSE06's valence-band top lies 0.83 eV below r²SCAN's, and its conduction-band bottom 0.31 eV above r²SCAN's, whose gap is 5.12 eV with the supercell's settings. Unless it is said below, a deep level stays put while those edges move, so its depth changes by that edge's shift.", "With r²SCAN, VASP also relaxed the states that are stable or nearly so in a larger supercell, of 160 atoms whose images lie 12.0 Å apart, and corrected them likewise. That changed their energies by 0.00 eV at +2, +0.01 eV at +1 with the hole trapped and −0.08 eV at 0. The results include those changes, while the structures and the relaxation that follows a capture are the first cell's. Any other charge takes the change of the nearest one that was repeated without a trapped carrier. Counting from the valence-band top, the first cell alone gave (+1/0) at 0.88 eV. Not all of that is settled.", "At a charge of 0, it has 6 O at 2.22 Å, where Al had 6 O at 1.92 Å. At a charge of +1 the defect has the localised hole. 59% of its orbital is on one O, with 24% in all on two more O nearby. The first O's 2 bonds to Al, of 1.76 to 1.90 Å, lengthen by between 0.05 and 0.17 Å, and its 2 bonds to Y, of 2.31 to 2.42 Å, lengthen by between 0.08 and 0.12 Å.", "At a charge of +2 it or the atoms near it can rearrange, but the best such structure that was found misses being stable by 0.11 eV where it comes nearest: it has 6 O at 2.15 to 2.42 Å, where Al had 6 O at 1.92 Å, and one O atom has moved 0.9 Å off its site, and two O have formed a bond of 1.51 Å.", "The following capture's numbers are only for information, and aren't settled, since the energy of one of its two charges isn't. At a charge of +1 the defect can capture an electron from the conduction-band bottom, which frees 5.46 eV. The atoms then move, by 2.6 amu^½ Å in mass-weighted distance, and give 1.36 eV to phonons, so the emission peaks at 4.11 eV. Of that relaxation, 0.40 eV is the correction for the cell's size, mostly for the ions' polarisation beyond it. The motion and its forces are only those within the cell. By the forces that set off that motion, the phonons' mean energy is 63 meV, and so the Huang–Rhys factor is 22. That makes the band 0.69 eV wide at half its height in the cold, and 0.75 eV at 300 K. The two states' parabolas cross 3.1 eV up, which is the classical barrier to capture without light. Any error in HSE06's gap passes into these energies.", "A hole traps itself beside it by 0.79 eV, and in the perfect crystal by 0.66 eV, so the defect hardly binds it, and the energy and levels at a charge of +1 aren't counted.", "These numbers aren't settled, and are only for information. With the Fermi level at the valence-band top, the formation energy came out at 0.95 eV at a charge of +2 and 0.84 eV at +1. A localised carrier's energy is from an orbital of the distorted cell without it, and moves with its band edge from r²SCAN to HSE06. Counted from the valence-band top, the runs put the level (+1/0) at 0.79 eV.", "O₂ is taken as no richer than at 1000 K and 1 bar, and all else is at 0 K.", "HSE06 often makes so wide a gap too narrow, by a few tenths of an eV or, in the widest, by over 2 eV, so levels may lie further from one edge or both than is given, and one just inside the true gap may be missed. The edges' error also passes into the formation energies of charged states, and of those with a shallow or localised carrier.", "The chemical potentials rest on energies at 0 K in r²SCAN, by our DFT code, of the elements, the host and any competing phases, each relaxed within its symmetry and searched for lower magnetic states in small cells. Those phases were picked from lists of known and predicted crystals by earlier calculations and learned potentials' estimates, so one may have been missed. Unmeasured cells that seem to be only the host with a little of the guest weren't counted.", "The formation energy depends only on the difference between the two chemical potentials, and other pairs may give the same.", "In our DFT code's runs too the 4f electrons of Gd were held in the core, which can put a potential that is counted from the metal some tenths of an eV off."], "on HSE06": ["Our DFT code then relaxed the perfect cell and three of the defect's structures in HSE06, on the same lattice. The perfect cell's atoms moved by up to 0.01 Å, which gained 0.02 eV, and the defect's structures were given the same moves beforehand. The valence-band top and the gap of 6.28 eV are HSE06's by our DFT code for the crystal's own cell, whose atoms were relaxed likewise, but on a k-mesh and with its symmetry kept. That widened the gap by 0.03 eV.", "The study in r²SCAN has these doubts. A hole traps itself beside it by 0.79 eV, and in the perfect crystal by 0.66 eV, so the defect hardly binds it, and the energy and levels at a charge of +1 aren't counted. The hybrid started only from its structures, so a level beside a charge of +1 isn't settled here either.", "At each structure's end our DFT code searched for a lower electronic state, with the net spin free. The atoms were held in that search, so it can miss a state that is lower only once they have moved. For the states that count it found none more than 0.03 eV lower.", "With r²SCAN, VASP also relaxed the states that are stable or nearly so in a larger supercell, of 160 atoms whose images lie 12.0 Å apart, and corrected them likewise. That changed their energies by 0.00 eV at +2, +0.01 eV at +1 and −0.08 eV at 0. HSE06 wasn't run in that cell, and its energies at those charges are given the same changes. Any other charge takes the change of the nearest one that was repeated without a trapped carrier. Where its own hole is spread and not trapped, that state takes the change of the one without it.", "As the Fermi level rises through the gap, the defect's charge seems to go from +2 to 0. (+2/0) isn't settled, and came out 0.44 eV above the valence-band top and 5.84 eV below the conduction-band bottom. It takes more than one electron at once (negative U), and there the charge +1 lies 0.21 eV higher. No negative state was found to be stable in the gap.", "Counting from the valence-band top, the study from r²SCAN's energies, in HSE06's gap of 6.25 eV on r²SCAN's structure, has (+1/0) at 0.79 eV. That study's energy at a charge of +1 isn't plain r²SCAN's, whose self-interaction tends to spread a carrier. The trapped hole's energy is taken from its orbital, as calculated in the same structure without that carrier. Not all of that study's levels are settled.", "At a charge of 0, it has 6 O at 2.21 Å, where Al had 6 O at 1.93 Å. At a charge of +2, it has 6 O at 2.15 to 2.43 Å, where Al had 6 O at 1.93 Å, and one O atom has moved 0.9 Å off its site, and two O have formed a bond of 1.46 Å.", "The defect's own relaxation in HSE06 gained 0.06 eV at +2, 0.01 eV at +1 and 0.01 eV at 0. With self-interaction taken out, the study in r²SCAN traps a hole 0.79 eV from the valence-band top, at a charge of +1. Methods can differ by half an eV or more on such a carrier, even on one structure.", "The following capture's numbers are only for information, and aren't settled, since one of its two states isn't counted as stable. At a charge of +2 the defect can capture an electron from the conduction-band bottom, which frees 5.63 eV. Of that relaxation, 0.39 eV is the correction for the cell's size, mostly for the ions' polarisation beyond it. The motion and its forces are only those within the cell. By the forces that set off that motion, the phonons' mean energy is 71 meV, and so the Huang–Rhys factor is 60. That makes the band 1.30 eV wide at half its height in the cold, and 1.38 eV at 300 K. The two states' parabolas cross 0.11 eV up, which is the classical barrier to capture without light. Any error in HSE06's gap passes into these energies. This capture is at the level (+2/+1), 0.65 eV above the valence-band top and 5.63 eV below the conduction-band bottom. That isn't among the levels above, since the state at a charge of +1 misses being stable by 0.21 eV where it comes nearest. In that state, with one unpaired electron and 58% of the atoms' spin on one O, it has 6 O at 2.21 to 2.29 Å, where Al had 6 O at 1.93 Å.", "HSE06 often makes so wide a gap too narrow, by a few tenths of an eV or, in the widest, by over 2 eV, so levels may lie further from one edge or both than is given, and one just inside the true gap may be missed.", "At a charge of +2, some of the holes are in a bond between the host's own O atoms. In HSE06 the lowest such bond that we found in the perfect crystal, calculated likewise, has its own level (+2/0) 0.34 eV above the valence-band top.", "This Gd has no valence electron left to give once the defect's charge is 0, so at +2 the further holes are on the host's atoms."], "on DD-RSH-CAM": ["Our DFT code then relaxed the perfect cell and three of the defect's structures in DD-RSH-CAM, on the same lattice. The perfect cell's atoms moved by up to 0.02 Å, which gained 0.08 eV, and the defect's structures were given the same moves beforehand. The valence-band top and the gap of 8.08 eV are DD-RSH-CAM's by our DFT code for the crystal's own cell, whose atoms were relaxed likewise, but on a k-mesh and with its symmetry kept. That widened the gap by 0.01 eV. DD-RSH-CAM's share of exact exchange falls from 100% at short range to 29% at long range, which is the inverse of the crystal's electronic permittivity, and is half way between at 0.3 Å.", "The study in r²SCAN has these doubts. A hole traps itself beside it by 0.79 eV, and in the perfect crystal by 0.66 eV, so the defect hardly binds it, and the energy and levels at a charge of +1 aren't counted. The hybrid started only from its structures, so a level beside a charge of +1 isn't settled here either.", "At each structure's end our DFT code searched for a lower electronic state, with the net spin free. The atoms were held in that search, so it can miss a state that is lower only once they have moved. For the states that count it found none more than 0.03 eV lower.", "With r²SCAN, VASP also relaxed the states that are stable or nearly so in a larger supercell, of 160 atoms whose images lie 12.0 Å apart, and corrected them likewise. That changed their energies by 0.00 eV at +2, +0.01 eV at +1 and −0.08 eV at 0. DD-RSH-CAM wasn't run in that cell, and its energies at those charges are given the same changes. Any other charge takes the change of the nearest one that was repeated without a trapped carrier. Where its own hole is spread and not trapped, that state takes the change of the one without it.", "As the Fermi level rises through the gap, the defect's charge seems to go from +2 to 0. (+2/0) isn't settled, and came out 1.65 eV above the valence-band top and 6.43 eV below the conduction-band bottom. It takes more than one electron at once (negative U), and there the charge +1 lies 0.16 eV higher. No negative state was found to be stable in the gap.", "Counting from the valence-band top, the study from r²SCAN's energies, in HSE06's gap of 6.3 eV, has (+1/0) at 0.79 eV. That puts (+1/0) 5.46 eV below HSE06's conduction-band bottom. That study's energy at a charge of +1 isn't plain r²SCAN's, whose self-interaction tends to spread a carrier. The trapped hole's energy is taken from its orbital, as calculated in the same structure without that carrier. Not all of that study's levels are settled.", "At a charge of 0, it has 6 O at 2.22 Å, where Al had 6 O at 1.92 Å. At a charge of +2, it has 6 O at 2.15 to 2.43 Å, where Al had 6 O at 1.92 Å, and one O atom has moved 0.9 Å off its site, and two O have formed a bond of 1.45 Å.", "The defect's own relaxation in DD-RSH-CAM gained 0.18 eV at +2, 0.08 eV at +1 and 0.02 eV at 0. With self-interaction taken out, the study in r²SCAN traps a hole 0.79 eV from the valence-band top, at a charge of +1. Methods can differ by half an eV or more on such a carrier, even on one structure.", "The following capture's numbers are only for information, and aren't settled, since one of its two states isn't counted as stable. At a charge of +2 the defect can capture an electron from the conduction-band bottom, which frees 6.27 eV. The atoms then move, by 6.6 amu^½ Å in mass-weighted distance, and give 4.63 eV to phonons, so the emission peaks at 1.64 eV. Of that relaxation, 0.40 eV is the correction for the cell's size, mostly for the ions' polarisation beyond it. The motion and its forces are only those within the cell. By the forces that set off that motion, the phonons' mean energy is 62 meV, and so the Huang–Rhys factor is 75. That makes the band 1.26 eV wide at half its height in the cold, and 1.38 eV at 300 K. The two states' parabolas cross 0.14 eV up, which is the classical barrier to capture without light. Any error in DD-RSH-CAM's gap passes into these energies. This capture is at the level (+2/+1), 1.81 eV above the valence-band top and 6.27 eV below the conduction-band bottom. That isn't among the levels above, since the state at a charge of +1 misses being stable by 0.16 eV where it comes nearest. In that state, with one unpaired electron and 75% of the atoms' spin on one O, it has 6 O at 2.21 to 2.28 Å, where Al had 6 O at 1.92 Å.", "In our tests on oxides of Zn, Cd or main-group metals, DD-RSH-CAM's gap was usually wider than the measured one, in nine of them by 0.7 eV on average. So this gap may be too wide, and levels may lie nearer one edge or both than is given.", "At a charge of +2, some of the holes are in a bond between the host's own O atoms. In DD-RSH-CAM the lowest such bond that we found in the perfect crystal, calculated likewise, has its own level (+2/0) 1.56 eV above the valence-band top.", "This Gd has no valence electron left to give once the defect's charge is 0, so at +2 the further holes are on the host's atoms."]}, "run_times": ["HSE06 single point, with a search for lower states, in our DFT code, 2 runs (80 atoms): 205 to 346 s each on 8 vCPUs (AMD EPYC).", "HSE06 relaxation, with a search for lower states, in our DFT code, 5 runs (80 atoms): 130 to 1,070 s each on 8 vCPUs (AMD EPYC, Intel Xeon).", "HSE06 band edges of the host in our DFT code (80 atoms): 66 s on 16 vCPUs (AMD EPYC).", "HSE06 relaxation of the host's own cell in our DFT code (80 atoms): 94 s on 8 vCPUs (AMD EPYC).", "HSE06 band edges of the host in our DFT code (80 atoms): 434 s on 8 vCPUs (Intel Xeon).", "DD-RSH-CAM single point, with a search for lower states, in our DFT code, 2 runs (80 atoms): 325 to 1,414 s each on 8 vCPUs (AMD EPYC, Intel Xeon).", "DD-RSH-CAM relaxation, with a search for lower states, in our DFT code, 5 runs (80 atoms): 237 to 4,894 s each on 8 vCPUs (AMD EPYC, Intel Xeon).", "DD-RSH-CAM band edges of the host in our DFT code (80 atoms): 80 s on 16 vCPUs (AMD EPYC).", "DD-RSH-CAM relaxation of the host's own cell in our DFT code (80 atoms): 570 s on 8 vCPUs (Intel Xeon).", "DD-RSH-CAM band edges of the host in our DFT code (80 atoms): 540 s on 8 vCPUs (Intel Xeon).", "HSE06 single point of a reference in our DFT code, 2 runs (1 to 2 atoms): 11 to 27 s each on 8 vCPUs (AMD EPYC).", "r²SCAN single point, with a search for lower states, in our DFT code, 3 runs (80 atoms): 37 to 51 s each on 8 vCPUs (AMD EPYC, Intel Xeon).", "r²SCAN single point of a reference in our DFT code, 2 runs (1 to 2 atoms): 3 to 6 s each on 8 vCPUs (AMD EPYC)."]}